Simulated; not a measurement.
{"formula": "C15H5NO9Ru3S", "space_group": "P-1", "property": "orbital make-up of the electronic states", "method": {"name": "r²SCAN+rVV10, with Löwdin's projections of the states", "program": "our DFT code", "known_error": "In our tests on 61 crystals, our DFT code and VASP agreed within 0.05 eV on a centre and 1 point on a share nine times in ten, but another choice of orbitals often changes a share by 10 to 60% of itself, and typically moves a centre by 0.1 eV, or by 0.3 for an early metal's d and 0.7 for a metal's p."}, "notes": ["Our DFT code projects the states on free atoms' orbitals, made orthogonal by Löwdin's method, and our own script averages over energy, so counts and shares are approximate.", "A shell's centre is the mean energy of the middle 80% of its filled states, over all its element's atoms, and its marks are the means around their 10% and 90% points. Its count includes its share of the bonds, so a formally empty shell has one too.", "What a shell has below the lowest energy that is counted, as in the 2s bands of N, O and F, is left out, so its count can be short.", "Energies are from the valence-band top, and states are counted down to −12 eV. A shell may have gaps between its marks, so its centre is a mean and needn't be a level. Weight in a distant band can pull a mark far out, and the centre too.", "The shares of the highest filled and the lowest empty state are means over any states that are degenerate with them. Those within 0.3 eV can differ, since a flatter band nearby can outweigh that state.", "The rest of the states lies in shells that aren't named, such as most elements' outer s, or in no orbital, as between the atoms. Most metals' empty p shells aren't projected on, so their neighbours' counts and shares take in part of that weight.", "The remaining notes are on the crystal's structure and ground state.", "In a crystal of molecules, the gap in r²SCAN+rVV10 was typically 35 to 45% narrower than by G₀W₀ in our tests."], "structure": {"cell": {"a": 9.455, "b": 9.973, "c": 10.382, "alpha": 93.06, "beta": 93.12, "gamma": 98.92}, "sites": [["N", "2i", 0.2255, 0.2409, 0.3059], ["H", "2i", 0.0256, 0.6039, 0.3703], ["H", "2i", 0.0167, 0.3564, 0.4002], ["H", "2i", 0.1434, 0.3344, 0.8005], ["H", "2i", 0.3574, 0.2371, 0.7375], ["H", "2i", 0.4, 0.1987, 0.5077], ["Ru", "2i", 0.1386, 0.0452, 0.2324], ["Ru", "2i", 0.2392, 0.3807, 0.1636], ["Ru", "2i", 0.4071, 0.1888, 0.2117], ["C", "2i", 0.0508, 0.4188, 0.1424], ["C", "2i", 0.0581, 0.9412, 0.7788], ["C", "2i", 0.0688, 0.3537, 0.6039], ["C", "2i", 0.0928, 0.3327, 0.4744], ["C", "2i", 0.1153, 0.8658, 0.1493], ["C", "2i", 0.138, 0.9685, 0.3974], ["C", "2i", 0.1626, 0.3183, 0.6996], ["C", "2i", 0.2113, 0.2743, 0.438], ["C", "2i", 0.2824, 0.2638, 0.6641], ["C", "2i", 0.3072, 0.2425, 0.5346], ["C", "2i", 0.3112, 0.4725, 0.0183], ["C", "2i", 0.3086, 0.5377, 0.2762], ["C", "2i", 0.447, 0.0333, 0.2956], ["C", "2i", 0.4588, 0.6775, 0.6893], ["C", "2i", 0.4668, 0.8316, 0.9212], ["O", "2i", 0.0654, 0.5622, 0.8704], ["O", "2i", 0.1056, 0.7577, 0.1035], ["O", "2i", 0.1419, 0.9236, 0.4961], ["O", "2i", 0.1753, 0.9253, 0.7874], ["O", "2i", 0.3476, 0.6346, 0.3403], ["O", "2i", 0.3596, 0.5209, 0.9301], ["O", "2i", 0.3793, 0.5977, 0.6285], ["O", "2i", 0.3973, 0.8436, 0.0068], ["O", "2i", 0.4823, 0.9448, 0.3488], ["S", "2i", 0.2112, 0.1636, 0.0477]], "relaxed_in": "r²SCAN+rVV10", "starting_structure": "a measured one from the Crystallography Open Database"}, "values": {"filled_shells": {"N 2p": {"electrons_per_atom": 3.9, "centre_eV": -3.87, "lower_mark_eV": -7.8, "upper_mark_eV": -0.7}, "H 1s": {"electrons_per_atom": 0.7, "centre_eV": -5.58, "lower_mark_eV": -9.6, "upper_mark_eV": -3.0}, "Ru 4d": {"electrons_per_atom": 6.9, "centre_eV": -3.15, "lower_mark_eV": -7.4, "upper_mark_eV": -0.9}, "C 2p": {"electrons_per_atom": 2.4, "centre_eV": -5.45, "lower_mark_eV": -8.3, "upper_mark_eV": -1.3}, "O 2p": {"electrons_per_atom": 4.4, "centre_eV": -6.57, "lower_mark_eV": -9.3, "upper_mark_eV": -3.8}, "S 3p": {"electrons_per_atom": 4.5, "centre_eV": -2.33, "lower_mark_eV": -4.5, "upper_mark_eV": -0.8}}, "shares_within_0.3_eV_of_the_valence_band_top_percent": {"C 2p": 42, "Ru 4d": 26, "N 2p": 9, "O 2p": 6, "S 3p": 2, "the rest": 14}, "shares_within_0.3_eV_of_the_conduction_band_bottom_percent": {"Ru 4d": 32, "C 2p": 19, "S 3p": 14, "O 2p": 9, "N 2p": 7, "the rest": 18}, "shares_of_the_highest_filled_state_percent": {"C 2p": 48, "Ru 4d": 21, "N 2p": 13, "O 2p": 4, "S 3p": 2, "the rest": 11}, "shares_of_the_lowest_empty_state_percent": {"Ru 4d": 32, "C 2p": 19, "S 3p": 14, "O 2p": 9, "N 2p": 7, "the rest": 18}}, "ground_state": {"method": "r²SCAN+rVV10", "program": "our DFT code", "energy_above_hull_meV_per_atom": 247, "magnetic_order": "none"}, "run_times": {"this_property": ["Our DFT code, r²SCAN+rVV10 single point with density of states (68 atoms, 3×3×3 k-mesh, 6×6×6 k-mesh for the density of states): 12 min on 16 vCPUs (Intel Xeon)."]}}